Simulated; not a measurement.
{"formula": "BaIrSi", "space_group": "P4/nmm", "property": "optical response and colour of a metal", "method": {"name": "r²SCAN+rVV10", "program": "dft", "known_error": "In our tests on 21 metals, its reflectance near 633 nm missed the measured one by 4 percentage points in the median, but by 19 to 28 in copper, TiN and AuAl₂, and in an earlier test by 38 in VN."}, "notes": ["The spectrum is that of independent particles, without local fields or spin–orbit coupling. The free electrons' damping isn't calculated, but taken as 0.1 eV. The transitions between bands are smeared by 0.1 eV, and their lifetimes, which would smooth peaks and dips, are left out.", "Local fields would change ε most for light polarised perpendicular to its layers."], "caution": "Some of these results are doubtful; see the notes after them.", "structure": {"origin_choice": 2, "cell": {"a": 4.111, "c": 9.796}, "sites": [["Ba", "2c", 0.25, 0.25, 0.2937], ["Ir", "2a", 0.75, 0.25, 0], ["Si", "2c", 0.25, 0.25, 0.8767]], "relaxed_in": "r²SCAN+rVV10", "starting_structure": "a calculated one from the Open Quantum Materials Database"}, "values": {"unscreened_plasma_energy_of_free_electrons_eV": null, "reflectance_percent": null, "colour_CIELAB": null}, "ground_state": {"method": "r²SCAN+rVV10", "program": "dft", "energy_above_hull_meV_per_atom": 0, "magnetic_order": "ferromagnetic", "kind_of_order_is_decided_in_this_method": false}, "notes_on_the_results": {"notes": ["The DFT code's run for the spectrum lost most of the crystal's weak moments, so these figures aren't those of its magnetic state. They aren't given as values.", "The free electrons' plasma energy is 2.83 eV (2.9 across c and 2.8 along c). The mean ε₁ first rises through zero at 0.63 eV, but with an ε₂ of 15 that is too damped to count as a plasmon. The lowest zero that is sharp, or has little loss, is the plasmon at 10.92 eV. By axis, the lowest plasmons are: none under 8 eV (a zero at 0.62 eV is too damped) across c and 7.59 eV (a zero at 1.08 eV is too damped) along c.", "The transitions between bands give a mean ε₂ of 12 at 0.5 eV, 13 at 1 eV, 9.2 at 2 eV, 8.1 at 3 eV and 5.6 at 5 eV. Up to 8 eV, it has local peaks of 16 at 1.3 eV and 12 at 3.2 eV. It is already over 1 at 0.3 eV, the lowest energy that is looked at, so no onset is given. A clear window, in which it stays under 1 just above the plasmon, is looked for only where the plasmon lies under 5 eV.", "At 633 nm (1.96 eV) the mean ε is 0.97 + 9.8i, which carries no surface plasmon at this wavelength, so that the quality −ε₁/ε₂ counts as 0, and a flat surface reflects 42%, as a mean over polarisations. By axis, ε is 2.4 + 11i across c and −1.9 + 6.3i along c.", "It reflects 28% at 450 nm, 37% at 550 nm and 44% at 650 nm, with a dip to 27% at 435 nm. In daylight that is a lightness L* of 67, with a* = 1 (red is positive and green negative) and b* = 10 (yellow is positive and blue negative), for a chroma of 11.", "An opaque piece absorbs 58% of sunlight (AM1.5G), and a free film 10 nm thick, with its ε averaged over directions, would pass 45% of daylight.", "A sphere of it in water, far smaller than the wavelength, has a cross-section for absorption, in μm² for each μm³, of 19 from 400 to 700 nm and 7.7 from 700 to 1350 nm, as means over photon energy. Between 0.5 and 5 eV its most prominent peak is at 2.40 eV, where it is 25 and ε is −0.19 + 4.6i for the polarisation that absorbs most. By 5 eV it has risen further, to 54. The sphere's plasmon needs ε₁ near −3.5 and a small ε₂.", "From 800 to 2500 nm the transitions between bands give a mean ε₂ of 14. Within that range their ε₂ is 12 at 0.5 eV, 15 at 0.75 eV, 13 at 1 eV, 16 at 1.25 eV and 15 at 1.5 eV.", "From 5.10 eV to 6.10 eV, ε₁ is negative for one polarisation and positive for another, and that is the widest of several such stretches. But to count as hyperbolic it has to be larger in size than ε₂ in both, and no such range is 0.05 eV wide. Within that stretch it comes nearest at 5.92 eV, where ε is −0.69 + 4.4i across c and 2.2 + 9.3i along c.", "The remaining notes are on the crystal's structure and ground state.", "The magnetic order is undecided, since a rougher run with opposed spins, which are slight within the atomic spheres, ended near or below parallel spins and wasn't followed up. DFT often gives a metal weak moments that the real one lacks, so this one's may not be real.", "The moments vanish in a run with spin–orbit coupling, so the magnetic order that is given may exist only without it."]}, "run_times": {"this_property": ["r²SCAN+rVV10 single point with independent-particle optics (6 atoms, 576 k-points, 66 empty bands, spin-polarised): 13 min on 4 vCPUs (AMD EPYC)."]}}